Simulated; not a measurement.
{"formula": "LaOF", "space_group": "R-3m", "property": "Bader charges", "method": {"name": "r²SCAN, with Bader's analysis of the density", "program": "our DFT code", "known_error": "In our tests on over 100 crystals, our DFT code's and VASP's mean charges of an element differed by 0.01 e in the median, and by about 0.3 e at most, in perchlorates, where our DFT code's match a calculation with all the electrons."}, "notes": ["A Bader charge is not an oxidation state: in a salt it's usually smaller, and in an alloy it also counts how the atoms share the space.", "Our own script averages the atoms' charges, and gives any maximum of the density on a bond between two like atoms of a non-metal or metalloid to those atoms.", "The remaining notes are on the crystal's structure and ground state.", "The gap in r²SCAN is typically 20 to 30% too narrow, by our tests."], "structure": {"cell": {"a": 4.049, "c": 20.223}, "sites": [["La", "6c", 0, 0, 0.2419], ["O", "6c", 0, 0, 0.1228], ["F", "6c", 0, 0, 0.3706]], "relaxed_in": "r²SCAN", "starting_structure": "a calculated one from the Materials Project"}, "values": {"mean_charges_e": {"La": 2.21, "O": -1.37, "F": -0.84}, "mean_basin_volumes_Å3": {"La": 18.4, "O": 15.4, "F": 14.1}}, "ground_state": {"method": "r²SCAN", "program": "our DFT code", "energy_above_hull_meV_per_atom": 0, "magnetic_order": "none"}, "run_times": {"this_property": ["Our DFT code, r²SCAN single point with Bader charges (6 atoms, 500 k-points): 7 s on 4 vCPUs (AMD EPYC)."]}}